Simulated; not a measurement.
{"formula": "Zr9Mo4Co", "space_group": "P6_3/mmc", "property": "orbital make-up of the electronic states", "method": {"name": "r²SCAN, with Löwdin's projections of the states", "program": "our DFT code", "known_error": "In our tests on 61 crystals, our DFT code and VASP agreed within 0.05 eV on a centre and 1 point on a share nine times in ten, but another choice of orbitals often changes a share by 10 to 60% of itself, and typically moves a centre by 0.1 eV, or by 0.3 for an early metal's d and 0.7 for a metal's p."}, "notes": ["Our DFT code projects the states on free atoms' orbitals, made orthogonal by Löwdin's method, and our own script averages over energy, so counts and shares are approximate.", "A shell's centre is the mean energy of the middle 80% of its filled states, over all its element's atoms, and its marks are the means around their 10% and 90% points. Its count includes its share of the bonds, so a formally empty shell has one too.", "Energies are from the Fermi level, and states are counted down to −12 eV, or −17 for Zr 4d and Mo 4d. A shell may have gaps between its marks, so its centre is a mean and needn't be a level. Weight in a distant band can pull a mark far out, and the centre too.", "Densities of states are of both spins, and are converged to about 5%, except beside narrow peaks and in dips. Those at the Fermi level are averaged over about 0.1 eV, so beside a steep edge they take in its tail.", "The rest of the states lies in shells that aren't named, such as most elements' outer s, or in no orbital, as between the atoms. Most metals' empty p shells aren't projected on, so their neighbours' counts and shares take in part of that weight.", "The remaining notes are on the crystal's structure and ground state.", "r²SCAN puts the magnetic metals Cr, Fe and Co too low in energy beside many of their compounds, so one that has been made can seem unstable, most of all where that element is among its competing phases."], "structure": {"cell": {"a": 8.804, "c": 8.382}, "sites": [["Zr", "6h", 0.5425, 0.085, 0.25], ["Zr", "12k", 0.2012, 0.4024, 0.0589], ["Mo", "2a", 0, 0, 0], ["Mo", "6h", 0.8902, 0.7804, 0.25], ["Co", "2c", "1/3", "2/3", 0.25]], "relaxed_in": "r²SCAN", "starting_structure": "a calculated one from the Materials Project"}, "values": {"filled_shells": {"Zr 4d": {"electrons_per_atom": 3.0, "centre_eV": -1.58, "lower_mark_eV": -3.2, "upper_mark_eV": -0.3}, "Mo 4d": {"electrons_per_atom": 5.3, "centre_eV": -2.03, "lower_mark_eV": -3.6, "upper_mark_eV": -0.5}, "Co 3d": {"electrons_per_atom": 7.9, "centre_eV": -1.94, "lower_mark_eV": -2.7, "upper_mark_eV": -0.8}}, "states_at_the_fermi_level_per_eV_per_atom": 0.91, "mean_states_per_eV_per_atom_in_ranges_from_the_fermi_level": {"−1.5 to 0 eV": 1.24, "−0.3 to 0 eV": 0.98, "0 to 0.3 eV": 0.82, "0 to 1.5 eV": 0.99}, "shares_at_the_fermi_level_percent": {"Zr 4d": 54, "Mo 4d": 24, "Co 3d": 5, "the rest": 17}, "states_at_the_fermi_level_per_eV_per_atom_of_its_element": {"Zr 4d": 0.77, "Mo 4d": 0.75, "Co 3d": 0.66}}, "ground_state": {"method": "r²SCAN", "program": "our DFT code", "energy_above_hull_meV_per_atom": 6, "magnetic_order": "none"}, "notes_on_the_results": {"notes": ["Within 1.5 eV of the Fermi level the density of states, per eV and atom and averaged over about 0.1 eV, is highest (1.59) at −1.45 eV. Within 1.5 eV of the Fermi level it is lowest (0.63) at +0.30 eV."]}, "run_times": {"this_property": ["Our DFT code, r²SCAN single point with density of states (28 atoms, 5×5×5 k-mesh, 648-point k-mesh for the density of states): 77 s on 16 vCPUs (AMD EPYC)."]}}